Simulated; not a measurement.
{"material": "amorphous Al₀.₅Ta₀.₅O₁.₄₅N₀.₃₆ on InP", "family": "amorphous insulators on silicon, germanium and other cubic channels", "design": {"channel": "InP", "host": "Al", "guest": "Ta", "share": 0.5, "nitrogen": 0.2}, "what": "one periodic stack of amorphous Al₀.₅Ta₀.₅O₁.₄₅N₀.₃₆ and InP(001), with two interfaces", "formula": "Al27In48Ta27N22O87P40", "method": "A stack is periodic, with two abrupt interfaces on InP(001), and has no native oxide, interlayer, hydrogen or fixed charge. Both of the channel's faces end in In. The insulator has just enough extra anions to take the electrons of the faces' cut bonds. The insulator was melted and quenched between the faces by the learned potential PET-MAD, with every mass set to 25 u, under restraints that keep the channel whole, its back bonds free of anions, the anions apart and the film unpolarised. Then r²SCAN relaxed it for up to about eight steps at one k-point, with the channel's inner planes held, and lined up the two sides by the potentials at their atoms. The insulator's edges are medians over 6 cells of the glass alone, which PET-MAD quenched and r²SCAN relaxed. They are from PBE0 with 1/ε∞ of exact exchange, in one snapshot of PET-MAD's zero-point and 300 K vibrations. The channel's edges are HSE06's at r²SCAN's lattice, with the valence edge raised as spin–orbit coupling raises r²SCAN's. The code is our DFT code, but for the channel's lattice and spin–orbit shift and the glass's ε∞, which are VASP's.", "check_against_measurements": {"summary": "This method failed its check, against internal photoemission from one group on 12 channels and photoemission from seven groups on silicon. Between channels, a change in the insulator's conduction edge over the channel's valence edge was 0.68 eV off (root mean square), where 0.5 was allowed and predicting no change gives 0.70. A change of insulator was 0.69 eV off for electrons, against 0.64, and 0.87 for holes, against 0.92. Without silica, both were about twice as far off as predicting no change. Against internal photoemission, the conduction edges of insulators other than silica lay 0.5 eV too low on silicon, on average, and 0.5 eV too high on germanium. Barriers for holes were 0.7 eV too high on average, and Al₂O₃'s and HfO₂'s on silicon 0.9 to 2.3 eV too high. Nine of the alloy channels weren't compared, SiGe among them. The channel's gap, which the barrier for electrons subtracts, is unchecked, as are the density, the permittivity and the bonds.", "properties": {}}, "caveats": ["The potential feels no long-range field, and it sets where the ions near the interface end up, and so the interface's dipole. Melting eight pairs again in r²SCAN moved their mean barriers by up to 0.7 eV, and the standard errors leave that out.", "A stack has a gap if r²SCAN gives it over 0.3 eV at its one k-point. The others are averaged in, and the mean is unsound if they are the majority.", "By our own rule, a cell is partly crystallised if its cations' strongest Bragg peak is over half a perfect crystal's. Glassy ones have 0.15 to 0.4 of it, and some lie between.", "The hybrid's gaps of these glasses can miss those of real films by about 2 eV either way. Silica's is 9.9 eV against a measured 8.9 (Afanas'ev and Stesmans, 2000)."], "against_photoemission": "This very pair wasn't compared. In the check's Al₂O₃ on InP, the insulator's conduction edge over the channel's valence edge is within 0.1 eV of one group's measured value, and the barrier for holes is 1.08 eV above what follows from that group's gap of the insulator. Nitrogen moves the valence edge, and this design may miss by another amount.", "this_stack": {"electron_barrier_ev": 2.049, "hole_barrier_ev": 1.392, "r2scan_gap_at_one_k_point_ev": 1.449}, "mean_of_all_stacks": {"electron_barrier_ev": 1.819, "hole_barrier_ev": 1.62, "percent_with_a_gap": 100.0}, "partly_crystallised": false, "strongest_bragg_peak_of_the_cations": 0.215, "mean_atom_of_the_channel_faces": {"bonds_to_insulator_anions": 2.188, "bonds_to_insulator_cations": 0.375, "bonds_along_the_face": 0.0, "share_with_under_four_bonds": 0.125}, "largest_force_left_ev_angstrom": 0.284, "quench_ps": 13.8, "structure_from_learned_potential": {"lattice_angstrom": [[11.81, 0.0, 0.0], [0.0, 11.81, 0.0], [0.0, 0.0, 32.72]], "sites_fractional": [["In", 0.0328, 0.0497, 0.4596], ["In", 0.2434, 0.3133, 0.451], ["In", 0.9579, 0.5241, 0.4586], ["In", 0.2369, 0.7487, 0.4458], ["In", 0.4973, 0.0312, 0.4474], ["In", 0.7786, 0.2756, 0.4535], ["In", 0.5013, 0.5314, 0.4533], ["In", 0.7358, 0.7684, 0.4414], ["P", 0.1107, 0.4068, 0.402], ["P", 0.3628, 0.1545, 0.4093], ["P", 0.1285, 0.8992, 0.409], ["P", 0.3745, 0.6342, 0.4028], ["P", 0.625, 0.3833, 0.4117], ["P", 0.886, 0.1309, 0.4083], ["P", 0.6137, 0.901, 0.4029], ["P", 0.8696, 0.6422, 0.4022], ["In", 0.0068, 0.2569, 0.3618], ["In", 0.2565, 0.0095, 0.3611], ["In", 0.0086, 0.7602, 0.3615], ["In", 0.2528, 0.5033, 0.3589], ["In", 0.5068, 0.2596, 0.3626], ["In", 0.7622, 0.0126, 0.361], ["In", 0.5017, 0.7555, 0.3594], ["In", 0.7497, 0.5005, 0.3618], ["P", 0.125, 0.125, 0.3158], ["P", 0.375, 0.375, 0.3158], ["P", 0.125, 0.625, 0.3158], ["P", 0.375, 0.875, 0.3158], ["P", 0.625, 0.125, 0.3158], ["P", 0.875, 0.375, 0.3158], ["P", 0.625, 0.625, 0.3158], ["P", 0.875, 0.875, 0.3158], ["In", 0.0, 0.0, 0.2707], ["In", 0.25, 0.25, 0.2707], ["In", 0.0, 0.5, 0.2707], ["In", 0.25, 0.75, 0.2707], ["In", 0.5, 0.0, 0.2707], ["In", 0.75, 0.25, 0.2707], ["In", 0.5, 0.5, 0.2707], ["In", 0.75, 0.75, 0.2707], ["P", 0.125, 0.375, 0.2256], ["P", 0.375, 0.125, 0.2256], ["P", 0.125, 0.875, 0.2256], ["P", 0.375, 0.625, 0.2256], ["P", 0.625, 0.375, 0.2256], ["P", 0.875, 0.125, 0.2256], ["P", 0.625, 0.875, 0.2256], ["P", 0.875, 0.625, 0.2256], ["In", 0.0, 0.25, 0.1805], ["In", 0.25, 0.0, 0.1805], ["In", 0.0, 0.75, 0.1805], ["In", 0.25, 0.5, 0.1805], ["In", 0.5, 0.25, 0.1805], ["In", 0.75, 0.0, 0.1805], ["In", 0.5, 0.75, 0.1805], ["In", 0.75, 0.5, 0.1805], ["P", 0.125, 0.125, 0.1354], ["P", 0.375, 0.375, 0.1354], ["P", 0.125, 0.625, 0.1354], ["P", 0.375, 0.875, 0.1354], ["P", 0.625, 0.125, 0.1354], ["P", 0.875, 0.375, 0.1354], ["P", 0.625, 0.625, 0.1354], ["P", 0.875, 0.875, 0.1354], ["In", 0.0059, 0.9935, 0.0896], ["In", 0.2518, 0.2449, 0.0887], ["In", 0.0018, 0.4961, 0.0874], ["In", 0.2546, 0.7443, 0.091], ["In", 0.4999, 0.0006, 0.09], ["In", 0.7557, 0.2462, 0.0912], ["In", 0.4991, 0.5011, 0.0926], ["In", 0.7666, 0.7374, 0.089], ["P", 0.1317, 0.3673, 0.0409], ["P", 0.3783, 0.1247, 0.0412], ["P", 0.1337, 0.8666, 0.0433], ["P", 0.3733, 0.6129, 0.0453], ["P", 0.6269, 0.3771, 0.0519], ["P", 0.8844, 0.1232, 0.0452], ["P", 0.6331, 0.8657, 0.0485], ["P", 0.8754, 0.6102, 0.0377], ["In", 0.9914, 0.2591, 0.9959], ["In", 0.2919, 0.9612, 0.0011], ["In", 0.0454, 0.7028, 0.0027], ["In", 0.2664, 0.4804, 0.9943], ["In", 0.5079, 0.2681, 0.0019], ["In", 0.7224, 0.0248, 0.0106], ["In", 0.5118, 0.7336, 0.0064], ["In", 0.7256, 0.4643, 0.991], ["O", 0.8125, 0.8383, 0.4935], ["O", 0.3601, 0.1424, 0.8355], ["N", 0.7932, 0.0481, 0.7432], ["O", 0.5002, 0.2339, 0.9031], ["O", 0.6176, 0.7518, 0.7089], ["O", 0.3795, 0.4005, 0.6561], ["Ta", 0.4377, 0.6881, 0.7919], ["Ta", 0.6039, 0.1269, 0.5359], ["O", 0.2229, 0.8544, 0.6736], ["O", 0.618, 0.6095, 0.9747], ["N", 0.6575, 0.2148, 0.5851], ["Al", 0.9049, 0.7836, 0.9115], ["O", 0.6068, 0.0451, 0.8149], ["O", 0.3495, 0.1577, 0.6723], ["O", 0.4605, 0.619, 0.6503], ["O", 0.9711, 0.647, 0.8937], ["N", 0.1082, 0.6784, 0.552], ["O", 0.1144, 0.5659, 0.7305], ["Al", 0.5461, 0.9314, 0.843], ["O", 0.5981, 0.8469, 0.6354], ["N", 0.0582, 0.0294, 0.8803], ["Al", 0.5712, 0.8887, 0.6858], ["O", 0.1894, 0.9036, 0.5573], ["O", 0.8798, 0.9374, 0.9245], ["O", 0.862, 0.6335, 0.7195], ["O", 0.6732, 0.8652, 0.8577], ["N", 0.6496, 0.2178, 0.7575], ["Al", 0.7603, 0.7622, 0.8345], ["O", 0.1464, 0.7874, 0.7434], ["O", 0.6152, 0.522, 0.7078], ["Ta", 0.0545, 0.9712, 0.9336], ["O", 0.7671, 0.1289, 0.6472], ["N", 0.8803, 0.632, 0.5094], ["O", 0.7914, 0.493, 0.7674], ["O", 0.8645, 0.3655, 0.9768], ["O", 0.0456, 0.949, 0.6231], ["Ta", 0.716, 0.652, 0.7459], ["O", 0.7865, 0.2547, 0.9084], ["O", 0.7066, 0.1537, 0.4947], ["Al", 0.9526, 0.3349, 0.8244], ["Al", 0.4851, 0.3937, 0.9198], ["Ta", 0.4023, 0.3696, 0.5376], ["Ta", 0.6598, 0.3887, 0.5809], ["O", 0.6602, 0.7519, 0.56], ["N", 0.5901, 0.0491, 0.6845], ["O", 0.608, 0.3552, 0.9523], ["O", 0.6768, 0.0523, 0.899], ["Ta", 0.2949, 0.8332, 0.723], ["O", 0.5188, 0.2709, 0.5224], ["Al", 0.308, 0.4819, 0.8452], ["Ta", 0.3969, 0.8279, 0.9166], ["Ta", 0.7418, 0.1085, 0.7967], ["N", 0.5856, 0.6202, 0.7843], ["O", 0.9937, 0.5146, 0.6034], ["Al", 0.6643, 0.401, 0.6774], ["Al", 0.8388, 0.9459, 0.5333], ["O", 0.6815, 0.4976, 0.5374], ["O", 0.4283, 0.9217, 0.7015], ["O", 0.784, 0.3205, 0.7019], ["O", 0.7913, 0.5098, 0.9242], ["Ta", 0.0484, 0.9974, 0.57], ["N", 0.6288, 0.1386, 0.9792], ["O", 0.2838, 0.6867, 0.6033], ["O", 0.8216, 0.332, 0.5671], ["O", 0.4317, 0.5694, 0.8356], ["N", 0.9908, 0.6235, 0.7975], ["N", 0.7025, 0.4509, 0.6282], ["Al", 0.5859, 0.5386, 0.839], ["O", 0.1985, 0.5428, 0.8773], ["Ta", 0.1368, 0.6498, 0.9109], ["O", 0.5401, 0.0399, 0.5954], ["O", 0.4896, 0.0384, 0.5087], ["N", 0.9985, 0.9469, 0.5104], ["Ta", 0.2881, 0.784, 0.5576], ["Al", 0.1679, 0.2613, 0.5852], ["N", 0.6302, 0.6484, 0.4737], ["Ta", 0.9665, 0.5371, 0.7503], ["O", 0.0428, 0.1169, 0.9567], ["N", 0.7244, 0.6238, 0.8571], ["O", 0.8817, 0.8337, 0.8586], ["O", 0.1782, 0.3035, 0.6349], ["O", 0.9086, 0.4229, 0.8655], ["O", 0.285, 0.9502, 0.7656], ["O", 0.5963, 0.261, 0.6707], ["O", 0.2427, 0.2057, 0.9044], ["N", 0.3049, 0.7039, 0.506], ["O", 0.2557, 0.412, 0.8037], ["N", 0.8185, 0.2613, 0.8085], ["O", 0.6143, 0.4006, 0.821], ["Ta", 0.6561, 0.6358, 0.9177], ["O", 0.3951, 0.3884, 0.9657], ["Ta", 0.1201, 0.7214, 0.7943], ["Al", 0.8576, 0.5573, 0.876], ["Al", 0.8232, 0.1903, 0.599], ["O", 0.8906, 0.0731, 0.5686], ["O", 0.9933, 0.4273, 0.693], ["Al", 0.3678, 0.2341, 0.8772], ["O", 0.5636, 0.5075, 0.8951], ["O", 0.1199, 0.4435, 0.4942], ["O", 0.0878, 0.8415, 0.8281], ["O", 0.8415, 0.0308, 0.8369], ["O", 0.769, 0.7632, 0.7811], ["N", 0.4115, 0.8517, 0.9731], ["Al", 0.0756, 0.8592, 0.6632], ["Ta", 0.9781, 0.7573, 0.5202], ["O", 0.0456, 0.7242, 0.6432], ["O", 0.9778, 0.1798, 0.7085], ["O", 0.0122, 0.0196, 0.786], ["N", 0.1524, 0.5955, 0.9646], ["Ta", 0.2049, 0.5677, 0.5156], ["O", 0.2159, 0.3574, 0.7149], ["Ta", 0.3095, 0.1011, 0.784], ["N", 0.4792, 0.4509, 0.581], ["O", 0.133, 0.1223, 0.5738], ["Al", 0.9274, 0.3008, 0.6816], ["O", 0.095, 0.6603, 0.4738], ["O", 0.6936, 0.975, 0.5479], ["Ta", 0.108, 0.6196, 0.6097], ["O", 0.4366, 0.8428, 0.5639], ["O", 0.4264, 0.1319, 0.75], ["Ta", 0.6491, 0.1902, 0.9247], ["O", 0.0181, 0.3146, 0.9269], ["O", 0.0516, 0.3241, 0.558], ["Ta", 0.7123, 0.3551, 0.7812], ["Al", 0.8727, 0.3701, 0.9211], ["Al", 0.2851, 0.2873, 0.6712], ["O", 0.2033, 0.5348, 0.6484], ["O", 0.2577, 0.7561, 0.9018], ["Ta", 0.9556, 0.0411, 0.7343], ["Al", 0.9454, 0.3807, 0.5903], ["Al", 0.9865, 0.9541, 0.8352], ["O", 0.9121, 0.8312, 0.565], ["N", 0.3527, 0.4509, 0.4873], ["O", 0.3747, 0.3838, 0.8788], ["O", 0.2107, 0.9566, 0.9442], ["N", 0.9079, 0.3647, 0.4785], ["O", 0.2917, 0.2739, 0.5555], ["Ta", 0.0899, 0.1961, 0.8971], ["O", 0.7725, 0.7404, 0.9294], ["N", 0.3938, 0.7008, 0.7322], ["Al", 0.512, 0.6347, 0.6999], ["O", 0.994, 0.9203, 0.7022], ["O", 0.4458, 0.9462, 0.8831], ["O", 0.0204, 0.3854, 0.7784], ["Al", 0.0342, 0.3181, 0.504], ["O", 0.9282, 0.2748, 0.6287], ["Al", 0.7801, 0.9584, 0.8814], ["Al", 0.4407, 0.0779, 0.7], ["Al", 0.173, 0.3456, 0.7686], ["O", 0.5221, 0.7306, 0.9096], ["Ta", 0.7041, 0.1584, 0.7048], ["Ta", 0.5823, 0.883, 0.5815], ["Ta", 0.3709, 0.5201, 0.6209], ["Al", 0.6082, 0.1374, 0.632], ["O", 0.0568, 0.2491, 0.8458], ["O", 0.036, 0.7973, 0.9406], ["O", 0.1925, 0.195, 0.7711], ["O", 0.2684, 0.6757, 0.8064], ["O", 0.4747, 0.8315, 0.811], ["O", 0.2557, 0.5015, 0.5661], ["Al", 0.1371, 0.4659, 0.6908], ["O", 0.1131, 0.2064, 0.4801], ["Ta", 0.7179, 0.6431, 0.5219]]}, "structure_after_r2scan": {"lattice_angstrom": [[11.81, 0.0, 0.0], [0.0, 11.81, 0.0], [0.0, 0.0, 32.72]], "sites_fractional": [["In", 0.0138, 0.0471, 0.459], ["In", 0.2368, 0.2785, 0.4451], ["In", 0.9249, 0.52, 0.4665], ["In", 0.2274, 0.7497, 0.4489], ["In", 0.5317, 0.0308, 0.4578], ["In", 0.7675, 0.2648, 0.4524], ["In", 0.4904, 0.5198, 0.4537], ["In", 0.7194, 0.7486, 0.4361], ["P", 0.1089, 0.4011, 0.4047], ["P", 0.3798, 0.1376, 0.4139], ["P", 0.1272, 0.904, 0.41], ["P", 0.3636, 0.631, 0.4051], ["P", 0.6191, 0.3799, 0.4112], ["P", 0.8778, 0.131, 0.4057], ["P", 0.6072, 0.8974, 0.4023], ["P", 0.8721, 0.6331, 0.4033], ["In", 0.006, 0.2566, 0.3617], ["In", 0.2594, 0.0092, 0.3624], ["In", 0.0093, 0.7608, 0.363], ["In", 0.2472, 0.4974, 0.3595], ["In", 0.5037, 0.2541, 0.3628], ["In", 0.7565, 0.0064, 0.3605], ["In", 0.4936, 0.7493, 0.36], ["In", 0.7478, 0.4972, 0.3619], ["P", 0.125, 0.125, 0.3158], ["P", 0.375, 0.375, 0.3158], ["P", 0.125, 0.625, 0.3158], ["P", 0.375, 0.875, 0.3158], ["P", 0.625, 0.125, 0.3158], ["P", 0.875, 0.375, 0.3158], ["P", 0.625, 0.625, 0.3158], ["P", 0.875, 0.875, 0.3158], ["In", 0.0, 0.0, 0.2707], ["In", 0.25, 0.25, 0.2707], ["In", 0.0, 0.5, 0.2707], ["In", 0.25, 0.75, 0.2707], ["In", 0.5, 0.0, 0.2707], ["In", 0.75, 0.25, 0.2707], ["In", 0.5, 0.5, 0.2707], ["In", 0.75, 0.75, 0.2707], ["P", 0.125, 0.375, 0.2256], ["P", 0.375, 0.125, 0.2256], ["P", 0.125, 0.875, 0.2256], ["P", 0.375, 0.625, 0.2256], ["P", 0.625, 0.375, 0.2256], ["P", 0.875, 0.125, 0.2256], ["P", 0.625, 0.875, 0.2256], ["P", 0.875, 0.625, 0.2256], ["In", 0.0, 0.25, 0.1805], ["In", 0.25, 0.0, 0.1805], ["In", 0.0, 0.75, 0.1805], ["In", 0.25, 0.5, 0.1805], ["In", 0.5, 0.25, 0.1805], ["In", 0.75, 0.0, 0.1805], ["In", 0.5, 0.75, 0.1805], ["In", 0.75, 0.5, 0.1805], ["P", 0.125, 0.125, 0.1354], ["P", 0.375, 0.375, 0.1354], ["P", 0.125, 0.625, 0.1354], ["P", 0.375, 0.875, 0.1354], ["P", 0.625, 0.125, 0.1354], ["P", 0.875, 0.375, 0.1354], ["P", 0.625, 0.625, 0.1354], ["P", 0.875, 0.875, 0.1354], ["In", 0.0064, 0.9919, 0.0901], ["In", 0.2517, 0.2442, 0.0893], ["In", 0.0009, 0.4951, 0.0873], ["In", 0.2539, 0.7443, 0.0906], ["In", 0.5003, 0.9994, 0.0897], ["In", 0.7558, 0.2458, 0.0905], ["In", 0.4998, 0.5001, 0.0926], ["In", 0.7673, 0.736, 0.0894], ["P", 0.1286, 0.3627, 0.0416], ["P", 0.3751, 0.1224, 0.0414], ["P", 0.1281, 0.8628, 0.0424], ["P", 0.3694, 0.6084, 0.0458], ["P", 0.6267, 0.3771, 0.0512], ["P", 0.8832, 0.1179, 0.0452], ["P", 0.6315, 0.8612, 0.0488], ["P", 0.8704, 0.6054, 0.0377], ["In", 0.9889, 0.2525, 0.9967], ["In", 0.2867, 0.9583, 0.002], ["In", 0.042, 0.6936, 0.0032], ["In", 0.2633, 0.4745, 0.9952], ["In", 0.5046, 0.2659, 0.0028], ["In", 0.7219, 0.0185, 0.0104], ["In", 0.5067, 0.7306, 0.0075], ["In", 0.7206, 0.4611, 0.9886], ["O", 0.7419, 0.8236, 0.494], ["O", 0.3463, 0.1298, 0.837], ["N", 0.782, 0.0364, 0.745], ["O", 0.4915, 0.2191, 0.905], ["O", 0.603, 0.7443, 0.708], ["O", 0.3604, 0.3832, 0.6578], ["Ta", 0.4229, 0.6782, 0.7943], ["Ta", 0.6025, 0.1252, 0.5415], ["O", 0.2127, 0.8505, 0.6739], ["O", 0.6051, 0.6042, 0.9737], ["N", 0.653, 0.2212, 0.588], ["Al", 0.896, 0.7695, 0.9133], ["O", 0.5961, 0.0317, 0.8187], ["O", 0.3294, 0.1458, 0.676], ["O", 0.4481, 0.604, 0.6531], ["O", 0.9586, 0.6325, 0.896], ["N", 0.1048, 0.6488, 0.5555], ["O", 0.103, 0.5625, 0.7403], ["Al", 0.5338, 0.9183, 0.8464], ["O", 0.5614, 0.8528, 0.6315], ["N", 0.053, 0.015, 0.8804], ["Al", 0.5533, 0.8809, 0.6837], ["O", 0.1376, 0.867, 0.5466], ["O", 0.8792, 0.9247, 0.9262], ["O", 0.849, 0.6295, 0.7234], ["O", 0.6623, 0.8519, 0.8605], ["N", 0.6342, 0.2009, 0.7614], ["Al", 0.7502, 0.7509, 0.836], ["O", 0.1325, 0.7804, 0.7436], ["O", 0.5978, 0.5149, 0.7121], ["Ta", 0.0536, 0.954, 0.9329], ["O", 0.7545, 0.1339, 0.6518], ["N", 0.8712, 0.6412, 0.5126], ["O", 0.7772, 0.487, 0.7705], ["O", 0.8568, 0.3532, 0.9788], ["O", 0.0412, 0.9391, 0.6195], ["Ta", 0.7007, 0.6477, 0.7469], ["O", 0.7806, 0.2399, 0.91], ["O", 0.674, 0.1312, 0.4877], ["Al", 0.939, 0.3205, 0.8275], ["Al", 0.4784, 0.3844, 0.9198], ["Ta", 0.3986, 0.3541, 0.5413], ["Ta", 0.6631, 0.4012, 0.5857], ["O", 0.6097, 0.7635, 0.5556], ["N", 0.5757, 0.0421, 0.6855], ["O", 0.6019, 0.3463, 0.9514], ["O", 0.6724, 0.0368, 0.9041], ["Ta", 0.2804, 0.8256, 0.7239], ["O", 0.5103, 0.2555, 0.5219], ["Al", 0.2977, 0.4656, 0.8457], ["Ta", 0.3682, 0.8335, 0.9195], ["Ta", 0.7294, 0.0947, 0.7991], ["N", 0.5731, 0.6163, 0.7862], ["O", 0.9892, 0.5039, 0.6095], ["Al", 0.6475, 0.3943, 0.6826], ["Al", 0.8084, 0.9164, 0.5279], ["O", 0.6834, 0.5297, 0.5505], ["O", 0.4158, 0.9138, 0.7039], ["O", 0.7654, 0.3184, 0.7103], ["O", 0.7835, 0.4959, 0.9263], ["Ta", 0.0118, 0.9964, 0.568], ["N", 0.6246, 0.1347, 0.9819], ["O", 0.2694, 0.6682, 0.6052], ["O", 0.8197, 0.3392, 0.5722], ["O", 0.4201, 0.5524, 0.8348], ["N", 0.9712, 0.6158, 0.8022], ["N", 0.6972, 0.4485, 0.6355], ["Al", 0.576, 0.5275, 0.8386], ["O", 0.1878, 0.5211, 0.8787], ["Ta", 0.1258, 0.6307, 0.9111], ["O", 0.525, 0.0567, 0.5968], ["O", 0.4954, 0.0085, 0.5211], ["N", 0.9531, 0.9552, 0.5084], ["Ta", 0.2561, 0.7685, 0.5582], ["Al", 0.1613, 0.2312, 0.5828], ["N", 0.6238, 0.6266, 0.4733], ["Ta", 0.9452, 0.5285, 0.7557], ["O", 0.0495, 0.0964, 0.9578], ["N", 0.7117, 0.6123, 0.8585], ["O", 0.8717, 0.8217, 0.8605], ["O", 0.1629, 0.2741, 0.6326], ["O", 0.8981, 0.4102, 0.868], ["O", 0.2709, 0.9393, 0.7674], ["O", 0.5806, 0.2573, 0.675], ["O", 0.2355, 0.1942, 0.9063], ["N", 0.2917, 0.6876, 0.5084], ["O", 0.2423, 0.3951, 0.8048], ["N", 0.8068, 0.2474, 0.8101], ["O", 0.6061, 0.3901, 0.8205], ["Ta", 0.6314, 0.6399, 0.917], ["O", 0.3905, 0.3832, 0.9663], ["Ta", 0.1079, 0.704, 0.7931], ["Al", 0.8425, 0.544, 0.8788], ["Al", 0.8126, 0.2003, 0.6054], ["O", 0.8908, 0.096, 0.5787], ["O", 0.9799, 0.4306, 0.6995], ["Al", 0.361, 0.2203, 0.8786], ["O", 0.5514, 0.503, 0.8956], ["O", 0.0977, 0.4557, 0.4962], ["O", 0.0748, 0.8254, 0.8266], ["O", 0.8317, 0.0176, 0.8391], ["O", 0.7531, 0.7582, 0.7826], ["N", 0.4049, 0.8467, 0.9757], ["Al", 0.0667, 0.8597, 0.662], ["Ta", 0.9916, 0.7446, 0.5241], ["O", 0.0338, 0.7202, 0.6464], ["O", 0.9617, 0.1841, 0.7145], ["O", 0.9993, 0.0095, 0.7872], ["N", 0.1441, 0.5828, 0.9655], ["Ta", 0.2164, 0.5384, 0.5199], ["O", 0.1947, 0.3475, 0.7164], ["Ta", 0.295, 0.0898, 0.7856], ["N", 0.4783, 0.4337, 0.5851], ["O", 0.1282, 0.0973, 0.5644], ["Al", 0.9104, 0.3049, 0.6882], ["O", 0.0681, 0.7079, 0.4742], ["O", 0.6925, 0.9811, 0.5547], ["Ta", 0.1, 0.611, 0.6157], ["O", 0.388, 0.8547, 0.5696], ["O", 0.4128, 0.1222, 0.7523], ["Ta", 0.6419, 0.1788, 0.9266], ["O", 0.0093, 0.2965, 0.9295], ["O", 0.0492, 0.312, 0.5586], ["Ta", 0.7037, 0.3403, 0.7809], ["Al", 0.8638, 0.357, 0.9231], ["Al", 0.2608, 0.2729, 0.6719], ["O", 0.1917, 0.5249, 0.6546], ["O", 0.247, 0.7354, 0.9023], ["Ta", 0.9461, 0.0389, 0.7357], ["Al", 0.951, 0.3703, 0.5942], ["Al", 0.9767, 0.94, 0.8356], ["O", 0.8949, 0.8318, 0.5628], ["N", 0.3469, 0.443, 0.4929], ["O", 0.3688, 0.3697, 0.879], ["O", 0.2182, 0.9336, 0.9401], ["N", 0.8905, 0.3538, 0.4824], ["O", 0.2912, 0.2531, 0.5574], ["Ta", 0.0834, 0.1812, 0.8985], ["O", 0.7591, 0.7323, 0.9293], ["N", 0.3793, 0.6927, 0.7344], ["Al", 0.4956, 0.627, 0.7024], ["O", 0.987, 0.9261, 0.7004], ["O", 0.4337, 0.9424, 0.8857], ["O", 0.0051, 0.3743, 0.782], ["Al", 0.0255, 0.3152, 0.5043], ["O", 0.9162, 0.2802, 0.6358], ["Al", 0.7727, 0.9444, 0.8837], ["Al", 0.4255, 0.069, 0.7022], ["Al", 0.1553, 0.3303, 0.7705], ["O", 0.4986, 0.7302, 0.9114], ["Ta", 0.6896, 0.144, 0.708], ["Ta", 0.5424, 0.8951, 0.5776], ["Ta", 0.3631, 0.5031, 0.6232], ["Al", 0.5952, 0.1447, 0.6346], ["O", 0.045, 0.235, 0.848], ["O", 0.0312, 0.7831, 0.941], ["O", 0.1753, 0.1809, 0.7717], ["O", 0.2538, 0.6611, 0.8091], ["O", 0.459, 0.82, 0.815], ["O", 0.2602, 0.4734, 0.5702], ["Al", 0.1248, 0.4695, 0.6986], ["O", 0.1023, 0.2039, 0.4792], ["Ta", 0.7024, 0.6644, 0.5214]]}, "definitions": "The barrier for holes is the channel's valence edge less the insulator's, and that for electrons is the insulator's conduction edge less the channel's. By our own rule, the glass's valence edge passes over one filled level for every 20 anions, which in oxides usually puts it 0.2 to 0.7 eV under the highest, and with nitrogen can put it further. Its conduction edge passes over up to as many empty levels that are spread over fewer than ten atoms.", "run_times": ["r²SCAN and HSE06 on the channel's crystal in our DFT code (8 atoms): 28 s on 16 vCPUs (AMD EPYC).", "melt, quench and vibrations of the glass with PET-MAD, 6 runs (107 atoms): 2,196 to 2,547 s each on 4 vCPUs (AMD EPYC).", "r²SCAN relaxation of the glass in our DFT code, 6 runs (107 atoms): 166 to 390 s each on 16 vCPUs (AMD EPYC, Intel Xeon).", "levels of the glass in our DFT code, once with HSE06 and twice with dielectric-dependent PBE0, 6 runs (107 atoms): 155 to 775 s each on 16 vCPUs (AMD EPYC, Intel Xeon).", "melt and quench of the insulator on the channel with PET-MAD, 10 runs (251 atoms): 882 to 6,106 s each on 16 vCPUs (AMD EPYC, Intel Xeon).", "r²SCAN relaxation of the stack in our DFT code, 10 runs (251 atoms): 221 to 434 s each on 16 vCPUs (AMD EPYC)."]}